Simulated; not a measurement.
{"formula": "Tl2Zn3RuF12", "space_group": "R-3m", "property": "Mössbauer parameters", "of": {"nucleus": "99Ru"}, "method": {"name": "r²SCAN", "program": "dft", "known_error": "In our tests its isomer shifts missed 11 measured ones by 0.06 mm/s on average, of a range of 1.9."}, "notes": ["The parameters are for atoms at rest. Velocities are for the γ ray of 89.4 keV. The coupling is eQVzz, for the excited level's tabulated quadrupole moment Q of +231 mb (Stone, IAEA, INDC(NDS)-0833, 2021).", "The hyperfine field rests on the calculated magnetic order, leaves out its orbital and dipolar parts, which can be as large, and isn't given as a value. In our tests on two oxides, with parallel spins, it was 0.9 and 2.9 times the measured one.", "The isomer shift is against Ru metal, from the density at the nucleus by a straight line that is fitted to the measured shifts of 11 sites. Four of those are complex ions, which we calculated in salts of our own choice. We haven't compared this nucleus's calculated couplings with measured ones.", "Spin–orbit coupling is left out, which can move the gradients at and beside Tl. In our tests it moved some heavy elements' by next to nothing, and Bi's in Bi₂Se₃ by over half.", "The gradients are those of the magnetic state, whose order, uneven filling of the orbitals or slight distortion can give a site a gradient or an asymmetry that the structure's symmetry forbids.", "The gradient at Ru depends on how its open d shell is filled, which spin–orbit coupling, left out here, can change. In our tests on four salts of Fe with nearly degenerate d orbitals, the splittings were mostly 1.6 to 3 times too large.", "The remaining notes are on the crystal's structure and ground state.", "The magnetic orders were compared without spin–orbit coupling, which is strong on Ru, and can change which is lowest.", "r²SCAN can choose the wrong magnetic order, or give one to a crystal that really has none."], "caution": "The crystal's structure or ground state is in some doubt; see the notes after the results.", "structure": {"cell": {"a": 7.241, "c": 18.7}, "sites": [["Tl", "6c", 0, 0, 0.4054], ["Zn", "9d", 0.5, 0, 0.5], ["Ru", "3a", 0, 0, 0], ["F", "18h", 0.1289, 0.8711, 0.9442], ["F", "18h", 0.135, 0.865, 0.1896]], "relaxed_in": "r²SCAN", "starting_structure": "a calculated one from the Alexandria database"}, "values": {"sites": {"Ru": {"isomer_shift_mm_per_s": -0.34, "quadrupole_coupling_mm_per_s": -1.9, "Vzz_1e21_V_per_m2": -24.5, "asymmetry": 0, "Vzz_axis": "along c", "contact_hyperfine_field_T": null}}}, "ground_state": {"method": "r²SCAN", "program": "dft", "energy_above_hull_meV_per_atom": 45, "magnetic_order": "ferromagnetic", "kind_of_order_is_decided_in_this_method": false}, "notes_on_the_results": {"notes": ["At Ru the calculation gives a contact hyperfine field of −43.6 T, counted as positive along the crystal's net spin moment.", "By Löwdin's projections, Ru's d orbitals hold 5.85 electrons, and dxy + dx²−y² − (dxz + dyz)/2 − dz² is −0.71, with z along the axis of Vzz. These counts move charge from anions to cations, so they compare only between sites with like neighbours, and to about 0.03 electron. A positive imbalance makes Vzz more positive, but uneven p orbitals, which aren't counted, often outweigh it.", "The remaining notes are on the crystal's structure and ground state.", "The magnetic order is undecided, since the lowest states are too close to rank with confidence. The spins lie 7.2 Å or more apart and hardly couple, so they would be paramagnetic at all but the lowest temperatures.", "The gap depends on the order: in r²SCAN and on the same k-points, another state, with opposed spins and no net moment, has a gap that is 0.06 eV wider.", "Without a U, the gap in r²SCAN of a compound with moments on an open d shell can be several times too narrow."]}, "run_times": {"this_property": ["r²SCAN single point with electric field gradients (18 atoms, 150 k-points, spin-polarised): 13 s on 16 vCPUs (Intel Xeon).", "r²SCAN single point (18 atoms, 150 k-points, spin-polarised): 21 s on 16 vCPUs (Intel Xeon).", "Together these used 9.1 vCPU-minutes."]}}